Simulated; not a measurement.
{"formula": "ThTe2I2", "space_group": "C2/m", "property": "lattice thermal conductivity", "of": {"temperature_K": 300}, "method": {"name": "the phonons' Boltzmann equation with three-phonon, four-phonon and isotope scattering, and wave-like tunnelling between branches, on forces from r²SCAN+rVV10", "program": "The DFT code, phono3py 4.13 and FourPhonon 1.3, with our own scripts for the force constants", "known_error": "In our test of r²SCAN+rVV10 near 300 K on 14 crystals of layers or chains, and none of molecules, it was typically a factor of 1.4 from the measured value, and mostly too high."}, "notes": ["The conductivity is a mean over directions, for the perfect lattice as it is at 0 K, whether or not that survives to this temperature.", "The force constants were fitted to the forces in 142 randomly displaced supercells, with Born charges found by perturbation theory with r²SCAN.", "Across weak bonds the value is the least sure: in three layered crystals, other random supercells moved it by 11 to 24%, and the ratio of the best direction to the worst by up to 37%.", "The strongest bonds set the cubic forces' share, which says little of a loosely held atom.", "The carriers' medians are weighted by the heat that each mode carries, and that of the free path needn't be the product of the other two. These medians follow whichever modes still carry the heat, so more scattering can raise them.", "The carriers' speed along a direction is only its part that way, and the figures that name no direction are of the mean.", "Branches are counted from the lowest at each wavevector.", "The phonons' mesh has 990 wavevectors, and a listed mode's share of the heat is that of all its equivalent wavevectors together. The modes nearest Γ also stand for the longer waves that the mesh misses, so their shares, and those of the lowest frequencies, depend on the mesh.", "Tunnelling between branches is in the conductivity, and is left out of the shares of the heat and of the medians.", "An element's sites are numbered in the order in which the structure lists them.", "Wavevectors q are in the reciprocal axes of the conventional cell.", "The vibrations are calculated without spin–orbit coupling, which can shift them with such heavy atoms."], "caution": "The crystal's structure or ground state is in some doubt; see the notes after the results.", "values": {"conductivity_W_per_m_K": 0.82, "conductivity_by_axis_W_per_m_K": {"a": 0.85, "b": 1.2, "c": 0.51}, "principal_conductivities_W_per_m_K": [0.38, 0.87, 1.2], "isotopically_pure_conductivity_W_per_m_K": 0.83, "conductivity_in_100_nm_grains_W_per_m_K": 0.59, "conductivity_by_axis_within_one_100_nm_grain_W_per_m_K": {"a": 0.65, "b": 0.86, "c": 0.36}, "frequency_below_which_heat_is_carried_in_100_nm_grains_cm-1": {"50%": 24, "90%": 77}, "percent_of_heat_by_the_lowest_three_branches_in_100_nm_grains": 72, "lattice_thermal_diffusivity_mm2_per_s": 0.81, "isochoric_heat_capacity_MJ_per_m3_K": 1.01, "heat_carriers": {"median_free_path_nm": 26, "median_speed_km_per_s": 1.2, "median_lifetime_ps": 20, "percent_of_heat_capacity_that_carries_half_the_heat": 0.99}, "heat_carriers_along_the_best_direction": {"median_speed_km_per_s": 1.1, "median_lifetime_ps": 21, "percent_of_heat_capacity_that_carries_half_the_heat": 0.54}, "heat_carriers_along_the_worst_direction": {"median_speed_km_per_s": 0.78, "median_lifetime_ps": 26, "percent_of_heat_capacity_that_carries_half_the_heat": 0.34}, "frequency_below_which_heat_is_carried_cm-1": {"50%": 20, "90%": 54}, "percent_of_heat_by_frequency_cm-1": {"0 to 20": 50, "20 to 40": 35, "40 to 60": 7, "60 to 80": 2, "80 to 100": 1, "100 to 120": 2, "over 120": 4}, "percent_of_heat_by_branch": {"1": 21, "2": 26, "3": 32, "4": 4, "5": 2, "6": 2, "7 to 30": 12}, "modes_that_carry_the_most_heat": [{"branch": 3, "at": "q = (0, 1/5, 0)", "equivalent_wavevectors": 2, "frequency_cm-1": 12, "speed_km_per_s": 2.6, "lifetime_ps": 140, "percent_of_heat": 5.0}, {"branch": 3, "at": "q = (0, 1/5, 1/9)", "equivalent_wavevectors": 4, "frequency_cm-1": 15, "speed_km_per_s": 2.2, "lifetime_ps": 55, "percent_of_heat": 2.3}, {"branch": 3, "at": "q = (1/11, 1/5, 0)", "equivalent_wavevectors": 4, "frequency_cm-1": 16, "speed_km_per_s": 2.5, "lifetime_ps": 41, "percent_of_heat": 2.1}, {"branch": 3, "at": "q = (1/11, 1/5, −1/9)", "equivalent_wavevectors": 4, "frequency_cm-1": 17, "speed_km_per_s": 2.4, "lifetime_ps": 36, "percent_of_heat": 1.8}, {"branch": 3, "at": "q = (1/11, 0, 0)", "equivalent_wavevectors": 2, "frequency_cm-1": 9, "speed_km_per_s": 2.3, "lifetime_ps": 69, "percent_of_heat": 1.6}, {"branch": 2, "at": "q = (1/11, 0, 0)", "equivalent_wavevectors": 2, "frequency_cm-1": 7, "speed_km_per_s": 1.6, "lifetime_ps": 130, "percent_of_heat": 1.5}, {"branch": 3, "at": "q = (0, 0, 1/9)", "equivalent_wavevectors": 2, "frequency_cm-1": 10, "speed_km_per_s": 1.9, "lifetime_ps": 68, "percent_of_heat": 1.3}, {"branch": 2, "at": "q = (1/11, 0, −1/9)", "equivalent_wavevectors": 2, "frequency_cm-1": 8, "speed_km_per_s": 1.5, "lifetime_ps": 99, "percent_of_heat": 1.2}], "heat_capacity_weighted_anharmonic_linewidth_percent_of_frequency": 2.2, "cubic_forces_at_classical_thermal_displacements_percent_of_harmonic": 21, "four_phonon_percent_of_heat_carrying_phonons_scattering": 13, "tunnelling_percent_of_conductivity": 7}, "structure": {"cell": {"a": 7.665, "b": 14.416, "c": 7.758, "beta": 110.69}, "sites": [["Th", "4g", 0, 0.1422, 0], ["Te", "4i", 0.1324, 0, 0.3424], ["Te", "4i", 0.3438, 0, 0.1214], ["I", "8j", 0.2294, 0.2081, 0.7451]], "relaxed_in": "r²SCAN+rVV10", "starting_structure": "a measured one from the Crystallography Open Database"}, "ground_state": {"method": "r²SCAN+rVV10", "program": "dft", "energy_above_hull_meV_per_atom": 0, "magnetic_order": "none"}, "notes_on_the_results": {"notes": ["The direction of the lowest principal value lies 11° from the normal to a and b.", "The conductivity would be 16% higher without four-phonon scattering, and 1% lower in the relaxation-time approximation.", "Our own correction for the longest sound waves, which phono3py's mesh samples poorly, gives 11% of the conductivity.", "The grains' walls are taken to scatter every phonon. The conductivity in grains includes 0.06 W/(m K) of tunnelling, which was calculated again with the walls' scattering added to the modes' widths. The values by axis within one grain include tunnelling.", "Tunnelling isn't calculated again for the mean values without four-phonon scattering and with one isotope of each element, but is held at 0.06 W/(m K).", "By the fitted force constants, the lowest optical mode at Γ is 32 cm⁻¹, with 75% of its kinetic energy on Te (39% on Te2 and 36% on Te1) and 25% on I; and the lowest mode of the waves that double the cell, at q = (0, 0, 1/2), is 14 cm⁻¹, moving the atoms mostly along a, with 37% of its kinetic energy on Te (19% on Te1 and 18% on Te2), 33% on Th and 30% on I. Under 40 cm⁻¹ the fit can be off by tens of cm⁻¹, and can hide a weak instability. A mode can be low because its atoms are heavy, so these shares needn't show which atom is held most loosely.", "A separate calculation of its harmonic spectrum, by frozen waves, found no imaginary mode at its own wavevectors.", "The remaining notes are on the crystal's structure and ground state.", "At its size, the gap in r²SCAN+rVV10 is typically 20 to 40% too narrow, by our tests, and can be under half the real one."]}, "run_times": {"this_property": ["Drawing of randomly displaced supercells: 1 s on 4 vCPUs (AMD EPYC).", "r²SCAN+rVV10 single point, 134 runs: from 10 s (40 atoms, 4 k-points) to 66 s (50 atoms, 18 k-points) on 16 vCPUs (AMD EPYC), summing to 41 min.", "r²SCAN+rVV10 single point, 12 runs (30 atoms, 4 k-points): 20 to 26 s each on 4 vCPUs (AMD EPYC), summing to 4.6 min.", "r²SCAN DFPT permittivity and Born charges with their ground state (10 atoms, 4×4×4 k-mesh, further k-points of its own for the field's response): 62 s on 16 vCPUs (AMD EPYC).", "phono3py and FourPhonon, phonon Boltzmann transport with three-phonon scattering and randomly sampled four-phonon processes, after a fit of force constants to given forces (10 atoms, 990 three-phonon q-points): 4.6 min on 16 vCPUs (AMD EPYC).", "Together these used 13 vCPU-hours."]}}